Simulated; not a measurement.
{"formula": "Sr2Rh3IrGe4", "space_group": "P-4m2", "property": "relaxed structure and formation energy", "method": {"name": "r²SCAN", "program": "dft", "known_error": "On alloys and other crystals with few anions or none in our tests, it missed measured formation enthalpies by 0.05 eV per atom and volumes by 1.5% on average. Its competing phases and elements may have used any of our builds. Put on one zero, their energies agreed within 0.13 meV per atom in nine of ten, but about one magnetic run in fifty ended in another state."}, "notes": ["A learned potential took the relaxation's first steps, and DFT finished it. No distortion of lower symmetry was looked for, except any that an order of spins or orbitals brings, so the crystal may be unstable against one.", "The values with spin–orbit coupling rest on a further run, with no atom moved. All the others leave it out.", "The hull is built from a list of measured and predicted phases of these elements, in the same method. Most of those were relaxed by a learned potential and then loosely by DFT, which in a few left the potential's cell as it was.", "In our tests the cohesive energies of 22 transition metals missed by 0.4 eV per atom on average, and a compound carries its elements' errors in proportion.", "The states at the Fermi level are averaged over about 0.1 eV.", "A label such as Rh1 counts that element's sites, in the structure's order.", "The formation energy is relative to fcc Sr (ferromagnetic in r²SCAN, unlike the real metal; the moments lower that metal by about 8 meV per Sr atom), fcc Rh, fcc Ir and diamond Ge.", "Our list of phases has no other structure of this formula, so none was compared."], "values": {"formation_energy_eV_per_atom": -0.821, "energy_above_hull_meV_per_atom": 0, "cohesive_energy_eV_per_atom": 5.08, "band_gap_eV": 0.0, "states_at_fermi_level_per_eV_per_atom": 0.25, "unenhanced_sommerfeld_coefficient_mJ_per_K2_per_mol_of_atoms": 0.6, "density_g_per_cm3": 8.42, "volume_Å3_per_atom": 19.07, "magnetic_order": "none", "formation_energy_with_spin_orbit_eV_per_atom": -0.816, "band_gap_with_spin_orbit_eV": 0.0, "states_at_fermi_level_with_spin_orbit_per_eV_per_atom": 0.26, "dimensions_of_bonding": 3, "is_polar": false, "nearest_neighbours_Å": {"Ir–Ge": 2.45, "Rh–Ge": 2.45, "Sr–Ge": 3.29}, "neighbours": {"Sr": "8 Ge (4 at 3.29 and 4 at 3.30 Å), 6 Rh (2 at 3.42 and 4 at 3.43 Å) and 2 Ir at 3.42 Å", "Rh1 and Rh2": "4 Ge at 2.45 Å, 4 Rh at 2.97 Å and 4 Sr at 3.43 Å", "Rh3": "4 Ge at 2.45 Å, 4 Ir at 2.97 Å and 4 Sr at 3.42 Å", "Ir": "4 Ge at 2.45 Å, 4 Rh at 2.97 Å and 4 Sr at 3.42 Å", "Ge1": "2 Rh at 2.45 Å, 2 Ir at 2.45 Å, 1 Ge at 2.89 Å and 4 Sr at 3.29 Å", "Ge2": "4 Rh at 2.45 Å, 1 Ge at 2.89 Å and 4 Sr at 3.30 Å"}, "lowest_mixture_of_other_formulas": [{"formula": "SrRh2Ge2", "space_group": "I4/mmm", "share_of_atoms": 0.5, "formation_energy_eV_per_atom": -0.85, "structure_is_from": "the Materials Project"}, {"formula": "SrRhIrGe2", "space_group": "I-4m2", "share_of_atoms": 0.5, "formation_energy_eV_per_atom": -0.792, "structure_is_from": "OQMD"}], "energy_above_that_mixture_meV_per_atom": -1}, "structure": {"cell": {"a": 4.194, "c": 10.846}, "sites": [["Sr", "2g", 0, 0.5, 0.2503], ["Rh", "1a", 0, 0, 0], ["Rh", "1b", 0.5, 0.5, 0], ["Rh", "1c", 0.5, 0.5, 0.5], ["Ir", "1d", 0, 0, 0.5], ["Ge", "2g", 0, 0.5, 0.6175], ["Ge", "2g", 0, 0.5, 0.8836]], "relaxed_in": "r²SCAN", "before_relaxation": {"source": "a guess, made by putting other elements into another crystal's structure, and relaxing or resizing it with learned potentials", "space_group": "P-4m2", "cell": {"a": 4.184, "c": 10.96}, "sites": [["Sr", "2g", 0, 0.5, 0.2504], ["Rh", "1a", 0, 0, 0], ["Rh", "1b", 0.5, 0.5, 0], ["Rh", "1c", 0.5, 0.5, 0.5], ["Ir", "1d", 0, 0, 0.5], ["Ge", "2g", 0, 0.5, 0.6161], ["Ge", "2g", 0, 0.5, 0.8852]]}}, "notes_on_the_results": {"notes": ["The relaxed crystal is itself among the listed phases, one built by analogy with a form of La₂Rh₃IrGe₄.", "No lower state came from starting with parallel spins.", "Its electrons could fill whole bands, but these overlap the next by at least 1.63 eV."]}, "run_times": {"relaxation_and_ground_state": ["The learned potential PET-MAD, first guess at the structure, which DFT may not use (10 atoms): 9 s on 4 vCPUs (AMD EPYC).", "r²SCAN single point, 5 runs (10 atoms): from 13 s (196 k-points, light settings) to 27 s (432 k-points) on 4 vCPUs (AMD EPYC), summing to 1.7 min.", "r²SCAN relaxation (10 atoms, 196 k-points, 6 steps): 31 s on 4 vCPUs (AMD EPYC).", "r²SCAN single point with band energies (10 atoms, 256 k-points, bands at 115 k-points): 15 s on 16 vCPUs (AMD EPYC).", "r²SCAN single point with density of states (10 atoms, 147 k-points, 1,176-point k-mesh for the density of states): 44 s on 4 vCPUs (AMD EPYC).", "r²SCAN+SOC single point with density of states (10 atoms, 147 k-points, 1,176-point k-mesh for the density of states): 36 s on 16 vCPUs (AMD EPYC).", "Together these used 26 vCPU-minutes."]}}